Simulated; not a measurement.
{"formula": "Sr2MnSbO6", "space_group": "I4/m", "property": "relaxed structure and formation energy", "method": {"name": "r²SCAN+U (U = 1.7 eV on Mn)", "program": "dft", "known_error": "On oxides and halides with a U in our tests, it missed measured formation enthalpies by 0.03 eV per atom and volumes by 1% on average. Its competing phases and elements may have used any of our builds. Put on one zero, their energies agreed within 0.13 meV per atom in nine of ten, but about one magnetic run in fifty ended in another state."}, "notes": ["A learned potential took the relaxation's first steps, and DFT finished it. No distortion of lower symmetry was looked for, except any that an order of spins or orbitals brings, so the crystal may be unstable against one.", "The values with spin–orbit coupling rest on a further run, with no atom moved and the spins started along c. All the others leave it out.", "The hull is built from a list of measured and predicted phases of these elements, in the same method. Most of those were relaxed by a learned potential and then loosely by DFT, which in a few left the potential's cell as it was.", "The energies of the metals with a U, and of O₂, F₂ and Cl₂, each have a shift that is fitted to measured formation enthalpies.", "A label such as O1 counts that element's sites, in the structure's order.", "The formation energy is relative to fcc Sr (ferromagnetic in r²SCAN, unlike the real metal; the moments lower that metal by about 8 meV per Sr atom), Mn's fitted energy, rhombohedral Sb and O₂'s fitted energy.", "The relaxed crystal is itself among the listed phases, one from the Materials Project.", "In our tests on oxides, the gap in r²SCAN with a U missed measured ones by 0.5 eV on average, and was about as often too wide as too narrow.", "r²SCAN+U can choose the wrong magnetic order, or give one to a crystal that really has none."], "caution": "Some of these results are doubtful; see the notes after them.", "values": {"formation_energy_eV_per_atom": -2.534, "energy_above_hull_meV_per_atom": 0, "band_gap_eV": 0.81, "gap_is_direct": false, "least_direct_gap_eV": 1.52, "density_g_per_cm3": 5.95, "volume_Å3_per_atom": 12.49, "magnetic_order": "ferromagnetic", "kind_of_order_is_decided_in_this_method": true, "net_moment_μB_per_formula_unit": 4.0, "formation_energy_with_spin_orbit_eV_per_atom": -2.53, "band_gap_with_spin_orbit_eV": 0.81, "dimensions_of_bonding": 3, "is_polar": false, "nearest_neighbours_Å": {"Mn–O": 1.93, "Sb–O": 1.96, "Sr–O": 2.62}, "neighbours": {"Sr": "12 O (4 at 2.62, 4 at 2.73 and 4 at 3.10 Å) [distorted SrO₁₂ cuboctahedron]", "Mn": "6 O (4 at 1.93 and 2 at 2.23 Å) [MnO₆ octahedron, uneven bonds]", "Sb": "6 O (2 at 1.96 and 4 at 1.99 Å) [SbO₆ octahedron]", "O1": "1 Sb at 1.96 Å, 1 Mn at 2.23 Å (Sb–O–Mn 180°) and 4 Sr at 2.73 Å", "O2": "1 Mn at 1.93 Å, 1 Sb at 1.99 Å (Mn–O–Sb 159°) and 4 Sr (2 at 2.62 and 2 at 3.10 Å)"}, "shortest_distances_of_other_pairs_Å": {"Sr–Mn": 3.44, "Sr–Sb": 3.44, "Sr–Sr": 3.86, "Mn–Sb": 3.86}, "lowest_mixture_of_other_formulas": [{"formula": "Sr2Sb2O7", "space_group": "Imma", "share_of_atoms": 0.55, "formation_energy_eV_per_atom": -2.429, "structure_is_from": "the Materials Project"}, {"formula": "Sr2Mn2O5", "space_group": "Pbam", "share_of_atoms": 0.45, "formation_energy_eV_per_atom": -2.611, "structure_is_from": "the Materials Project"}], "energy_above_that_mixture_meV_per_atom": -23}, "structure": {"cell": {"a": 5.459, "c": 8.385}, "sites": [["Sr", "4d", 0, 0.5, 0.25], ["Mn", "2a", 0, 0, 0], ["Sb", "2b", 0, 0, 0.5], ["O", "4e", 0, 0, 0.2665], ["O", "8h", 0.1999, 0.2915, 0]], "relaxed_in": "r²SCAN+U (U = 1.7 eV on Mn)", "before_relaxation": {"source": "a calculated one from the Open Quantum Materials Database", "space_group": "P-1", "cell": {"a": 5.518, "b": 5.56, "c": 5.64, "alpha": 118.81, "beta": 118.76, "gamma": 90.07}, "sites": [["Sr", "2i", 0.2519, 0.7609, 0.5038], ["Mn", "1a", 0, 0, 0], ["Sb", "1e", 0.5, 0.5, 0], ["O", "2i", 0.2004, 0.2238, 0.9314], ["O", "2i", 0.268, 0.3225, 0.5288], ["O", "2i", 0.2909, 0.7984, 0.0649]]}}, "notes_on_the_results": {"notes": ["The crystal's relaxation began in space group P-1 with 10 atoms in the primitive cell, and ended within 0.03 Å of the higher symmetry of space group I4/m.", "Through its 12 O, Sr shares faces with 6 Sr, 4 Mn and 4 Sb, and corners with 12 Sr. Through its 6 O, Mn shares faces with 8 Sr, and corners with 6 Sb. Through its 6 O, Sb shares faces with 8 Sr, and corners with 6 Mn.", "Another structure of this formula, one from the Materials Project in space group I4/mmm, lies 15 meV per atom above the crystal.", "The gap depends on the magnetic order: on the k-points of the final runs in r²SCAN+U, an order with opposed spins at +8.2 meV per Mn has a gap about 0.6 eV wider than the given order's.", "Occupations of the d shells' natural orbitals, out of 1 for each spin, with U = 1.7 eV on Mn: Mn, majority 1.00 × 2, 0.99, 0.97, 0.45 and minority 0.24, 0.13, 0.10, 0.08 × 2.", "The electrons with a U may settle in several states, and this is the lowest that a search found in this cell.", "The band gap is indirect, from Γ to the zone-boundary point k = (0.5, 0.5, 0.5). Both edges of the gap belong to the majority spin. The least direct gap within one spin lies at the zone-boundary point k = (0.5, 0.5, 0.5). Here k is in the reciprocal axes of the conventional cell."]}, "run_times": {"relaxation_and_ground_state": ["The learned potential PET-OMat, first guess at the structure, which DFT may not use (10 atoms): 10 s on 4 vCPUs (AMD EPYC).", "r²SCAN+U single point, 9 runs (spin-polarised): from 7 s (10 atoms, 4×4×4 k-mesh, light settings) to 56 s (10 atoms, 300 k-points) on 4 vCPUs (AMD EPYC), summing to 3.6 min.", "r²SCAN+U single point, 6 runs (spin-polarised): from 10 s (20 atoms, 72 k-points, light settings) to 1.8 min (40 atoms, 128 k-points) on 16 vCPUs (AMD EPYC), summing to 3.8 min.", "r²SCAN+U search for the lowest filling of the orbitals, 2 runs (10 atoms, 3×3×3 k-mesh, spin-polarised, light settings): 10 s each on 4 vCPUs (AMD EPYC).", "r²SCAN+U relaxation, 3 runs (spin-polarised): from 19 s (20 atoms, 48 k-points, 6 steps) to 34 s (40 atoms, 24 k-points, 6 steps) on 16 vCPUs (AMD EPYC), summing to 80 s.", "r²SCAN+U single point with band energies, 2 runs (10 atoms, 8×8×8 k-mesh, spin-polarised): 14 s (bands at 23 k-points) and 18 s (bands at 149 k-points) on 16 vCPUs (AMD EPYC).", "r²SCAN+U single point with band energies (10 atoms, 5×5×5 k-mesh, bands at 14 k-points, spin-polarised): 14 s on 4 vCPUs (AMD EPYC).", "r²SCAN+U+SOC single point with band energies (10 atoms, 5×5×5 k-mesh, bands at 14 k-points): 44 s on 16 vCPUs (AMD EPYC).", "Together these used 2.0 vCPU-hours."]}}